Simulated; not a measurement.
{"formula": "PdCuZn", "space_group": "I4mm", "property": "orbital make-up of the electronic states", "method": {"name": "r²SCAN, with Löwdin's projections of the states", "program": "our DFT code", "known_error": "In our tests on 61 crystals, our DFT code and VASP agreed within 0.05 eV on a centre and 1 point on a share nine times in ten, but another choice of orbitals often changes a share by 10 to 60% of itself, and typically moves a centre by 0.1 eV, or by 0.3 for an early metal's d and 0.7 for a metal's p."}, "notes": ["Our DFT code projects the states on free atoms' orbitals, made orthogonal by Löwdin's method, and our own script averages over energy, so counts and shares are approximate.", "A shell's centre is the mean energy of the middle 80% of its filled states, over all its element's atoms, and its marks are the means around their 10% and 90% points. Its count includes its share of the bonds, so a formally empty shell has one too.", "In our tests against measurement (in arXiv:1505.05245 and arXiv:2007.11150), r²SCAN put the d states of Zn and Cd 1.6 to 3.2 eV too high.", "Energies are from the Fermi level, and states are counted down to −12 eV, or −17 for Zn 3d. A shell may have gaps between its marks, so its centre is a mean and needn't be a level. Weight in a distant band can pull a mark far out, and the centre too.", "Densities of states are of both spins, and are converged to about 5%, except beside narrow peaks and in dips. Those at the Fermi level are averaged over about 0.1 eV, so beside a steep edge they take in its tail."], "caution": "Some of these results are doubtful; see the notes after them.", "values": {"filled_shells": {"Pd 4d": {"electrons_per_atom": 9.5, "centre_eV": -3.17, "lower_mark_eV": -5.2, "upper_mark_eV": -1.6}, "Cu 3d": {"electrons_per_atom": 9.8, "centre_eV": -2.95, "lower_mark_eV": -4.3, "upper_mark_eV": -1.8}, "Zn 3d": {"electrons_per_atom": 10.0, "centre_eV": -7.57, "lower_mark_eV": -7.9, "upper_mark_eV": -6.8}}, "states_at_the_fermi_level_per_eV_per_atom": 0.36, "mean_states_per_eV_per_atom_in_ranges_from_the_fermi_level": {"−1.5 to 0 eV": 0.37, "−0.3 to 0 eV": 0.29, "0 to 0.3 eV": 0.35, "0 to 1.5 eV": 0.28}, "shares_at_the_fermi_level_percent": {"Pd 4d": 29, "Cu 3d": 8, "Zn 3d": 1, "the rest": 62}, "states_at_the_fermi_level_per_eV_per_atom_of_its_element": {"Pd 4d": 0.31, "Cu 3d": 0.09, "Zn 3d": 0.008}}, "structure": {"cell": {"a": 2.946, "c": 9.105}, "sites": [["Pd", "2a", 0, 0, 0], ["Cu", "2a", 0, 0, 0.3242], ["Zn", "2a", 0, 0, 0.6712]], "relaxed_in": "r²SCAN", "starting_structure": "a calculated one from the Alexandria database"}, "ground_state": {"method": "r²SCAN", "program": "our DFT code", "energy_above_hull_meV_per_atom": 102, "magnetic_order": "none"}, "notes_on_the_results": {"notes": ["Within 1.5 eV of the Fermi level the density of states, per eV and atom and averaged over about 0.1 eV, is highest (0.89) at the lower end of that range. Within 1.5 eV of the Fermi level it is lowest (0.23) at the upper end of that range.", "The rest of the states lies in shells that aren't named, such as most elements' outer s, or in no orbital, as between the atoms. At the Fermi level it is so large that the named shells are a poor description. Most metals' empty p shells aren't projected on, so their neighbours' counts and shares take in part of that weight."]}, "run_times": {"this_property": ["Our DFT code, r²SCAN single point with density of states (3 atoms, 13×13×13 k-mesh, 23×23×23 k-mesh for the density of states): 55 s on 4 vCPUs (Intel Xeon)."]}}